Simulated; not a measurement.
{"subject": "A step of wet etching: the Si–O bond of Si(OSiH₃)₃–OSiH₃, attacked in water by HF, with 3 further water molecules", "context": "The cluster is a free molecule that stands for one site of SiO₂, with no lattice to hold it. The etchant is met in dilute HF. Clusters and etchants are crossed systematically, so this needn't be a workable etch, and one step's rate isn't a film's etch rate.", "cluster_smiles": "[SiH3]O[Si:1](O[SiH3])(O[SiH3])[O:2][SiH3]", "etchant_smiles": "[FH:3]", "numbered_atoms": "1 is the centre, 2 leaves it, and 3 or an atom like it attacks. Protons on N, O, S and halogens are free to move, so the names are of the starting forms.", "total_charge": 0, "method": {"search": "A learned potential (OrbMol-v2), with a correction for the solvent that we fitted to DFT, searched at random for the complexes, intermediates and saddles, with protons passing directly or by way of the other molecules. It kept only paths on which the named etchant breaks the named bond, though a water may bind the centre too, and which leave the cluster's other bonds whole. So an attack by another of the molecules, on another bond or on a capping group may be faster. Most of that search ran on a quicker network that we taught to copy the potential, which then refined the lowest. All structures are closed shells, so no path by way of radicals, or of the solid's own electrons and holes, was searched.", "structures_and_vibrations": "B3LYP-D4 in PySCF, in a C-PCM continuum of water with SMD's radii (but at least 2 Å for metals), then converged the lowest candidates, followed each saddle downhill to both its ends by relaxations in short steps, and gave the vibrations, by differences of its forces. Its basis is def2-SVP on H to F, and def2-TZVP on heavier atoms without the main groups' f functions, with diffuse functions on N, chalcogens and halogens. Every structure, vibration and energy here is from DFT or beyond. ", "energies": "Final energies are single points by PySCF, in the def2-TZVPD basis with density fitting, in SMD's continuum of water at 25 °C, with SMD18's radii for Br and I and at least 2 Å for each metal. Elements past Kr have def2's scalar-relativistic core potentials, and there is no other relativity, no spin–orbit coupling and no counterpoise correction. The second continuum is C-PCM, with 1.2 times the van der Waals radii (1.32 Å for H, and at least 2.4 Å for metals) and no surface tensions. The values in a vacuum are on the same structures. There most ions with two or more negative charges don't bind their last electrons, which only the basis holds in. CCSD(T) is a composite estimate of its basis limit in a vacuum, with ωB97M-V's solvation energy added: Hartree–Fock in quadruple zeta, MP2's correlation extrapolated from triple and quadruple zeta (both by PySCF), and Psi4's DLPNO-CCSD(T) less its local MP2 in triple zeta, with its normal cut-offs, but for a tight one on pairs and looser ones on triples. The bases are jun-cc-pV(n+d)Z for H, B to F and Al to Cl, cc-pwCVnZ for the d block, and aug-cc-pwCVnZ less its highest diffuse shell for the heavier p block, with core potentials from Cu on. The d block's outer cores and the heavier p block's d shells are correlated, and other cores are frozen. On 14 small reactions of ours, the local approximation was 0.014 eV (0.6% of their mean size) from canonical CCSD(T) on average, and at most 0.04 eV (3%), and bound every complex a little too weakly.", "charges_and_bond_orders": "Charges, Wiberg's bond orders (both in intrinsic atomic orbitals) and frontier levels are ωB97M-V's in SMD. Atoms are numbered by their lines in that point's own structure, and angles are in degrees.", "free_energies": "A free energy adds to each method's energy the zero-point and thermal terms of a rigid rotor and harmonic oscillator, with Grimme's free-rotor entropy for soft modes, at 1 mol/L. Each state is the lowest arrangement that was found for it, with no symmetry number or entropy of conformers, so values are for one bond. Changes of conformer and of hydrogen bonds, the moves of protons away from an intermediate's centre or within the reactants' and products' complexes, and a metal's uptake of water are all taken to be fast.", "barriers_and_rates": "The barrier is the largest rise in free energy along the path, from the separate reactants, their complex, or any intermediate that is reached before that rise's top. B3LYP-D4, with estimated thermal terms, judges which minima off the path are so reached. But where such a minimum seemed deep enough to raise the barrier, and its way in lay within about 30 kJ/mol of that top, ωB97M-V at 25 °C settles it for all methods. Every method's barrier is along the path that is lowest by ωB97M-V, which needn't be its own lowest. Rates are Eyring's, with no tunnelling or recrossing. The continuum is that of pure water at 25 °C at every temperature, which is a rough stand-in for a hot or concentrated bath, and its own entropy is counted in the energy. Bringing molecules together costs a gas's entropy here, so a barrier from the separate reactants probably grows too fast with temperature, by roughly 15 kJ/mol in 100 K, and these rates give no reliable activation energy."}, "known_errors": "These calculations missed their check against measurements, in every method. On 31 measured rates of molecules in water, ωB97M-V's barriers are 13 kJ/mol (17%) off on average, which is over a hundredfold in rate. It orders 49 of 53 clearly different pairs of molecules' rates rightly, but its differences are about as far off as the measured ones are large. Against 19 etch rates of Si, Ge and their compounds, each taken as one site's barrier, it's 27 kJ/mol (30%) off, and orders only 16 of 21 clear pairs rightly, so it doesn't predict selectivities. Its 22 activation energies are 30 kJ/mol (51%) too low on average. No molecule tested an oxidation, fluoride's attack on Si, or any bond of Si or Ge but Si–O, and nothing tested HfO₂, ZrO₂, a low-k film or any III–V compound but AlN. For Si–O bonds, ωB97M-V's barriers are 13 kJ/mol (19%) too high on average for four methylsiloxanes with H₃O⁺ and OH⁻, but 30 (30%) too low against six etch rates of silica. In our own tests, three new searches in place of the one, with an earlier and less thorough way of following them up, moved 102 barriers by 4 kJ/mol (6%) on average, 13 of them by over 10, and by at most 26. Converging and vibrating the structures again in a triple-zeta basis on every atom moved 21 smaller cases' barriers by 1.2 kJ/mol (1.4%) on average, and by at most 4. The forces leave out the grid's response. Adding it, on a finer grid, moved 34 structures' free energies by 0.3 kJ/mol on average (0.4% of a typical barrier), and by at most 3.", "separate_reactants": {"about": "The zero of every level is the cluster alone at 1 mol/L, and the etchant together with its waters at 1 mol/L, each in the continuum.", "cluster": {"centre": "Si3", "centre's_charge": 1.95, "centre's_neighbours": [{"atoms": "Si3–O8", "group": "O(Si), which leaves", "length_ang": 1.62, "bond_order": 0.73, "charge": -1.02, "hydrogen_bonds_accepted": 0}, {"atoms": "Si3–O2", "group": "O(Si)", "length_ang": 1.618, "bond_order": 0.73, "charge": -1.01, "hydrogen_bonds_accepted": 0, "angle_from_the_leaving_atom": 110}, {"atoms": "Si3–O4", "group": "O(Si)", "length_ang": 1.62, "bond_order": 0.73, "charge": -1.02, "hydrogen_bonds_accepted": 0, "angle_from_the_leaving_atom": 110}, {"atoms": "Si3–O6", "group": "O(Si)", "length_ang": 1.615, "bond_order": 0.74, "charge": -1.01, "hydrogen_bonds_accepted": 0, "angle_from_the_leaving_atom": 110}], "highest_filled_eV": -11.039, "lowest_empty_eV": 0.713, "imaginary_modes_counted_as_real_per_cm": ["9i"]}, "etchant_with_its_waters": {"molecules": "HF + 3 H₂O", "highest_filled_eV": -11.694}}, "mechanism": "associative: the centre takes a new group, and the bond breaks afterwards", "lowest_path_found": [{"point": "the reactants' complex", "molecules": "Si₅H₁₂O₄ + HF + 3 H₂O", "free_energy_at_25_C_kJ_per_mol": {"ωB97M-V": 35.0, "PBE0-D3(BJ)": 34.1, "r²SCAN-D4": 32.6, "LC-ωPBE-D3(BJ)": 35.8, "ωB97M-V in C-PCM": 38.6}, "energy_without_thermal_terms_by_ωB97M-V_kJ_per_mol": -28.0, "centre": "Si3", "centre's_charge": 1.94, "centre's_neighbours": [{"atoms": "Si3–O8", "group": "O(Si), which leaves", "length_ang": 1.635, "bond_order": 0.7, "charge": -1.0, "hydrogen_bonds_accepted": 1}, {"atoms": "Si3–O2", "group": "O(Si)", "length_ang": 1.623, "bond_order": 0.73, "charge": -1.0, "hydrogen_bonds_accepted": 1, "angle_from_the_leaving_atom": 109}, {"atoms": "Si3–O4", "group": "O(Si)", "length_ang": 1.614, "bond_order": 0.74, "charge": -1.01, "hydrogen_bonds_accepted": 0, "angle_from_the_leaving_atom": 107}, {"atoms": "Si3–O6", "group": "O(Si)", "length_ang": 1.608, "bond_order": 0.76, "charge": -1.0, "hydrogen_bonds_accepted": 0, "angle_from_the_leaving_atom": 110}], "imaginary_modes_counted_as_real_per_cm": ["11i"]}, {"point": "saddle 1", "what": "Between the two ends of its descents, Si3–F10 forms and H26 moves from F10 to O12.", "unstable_mode_per_cm": "143i", "that_mode_mostly_changes": ["Si3–F10", "F10–H26"], "free_energy_at_25_C_kJ_per_mol": {"ωB97M-V": 65.1, "PBE0-D3(BJ)": 71.8, "r²SCAN-D4": 60.2, "LC-ωPBE-D3(BJ)": 68.8, "ωB97M-V in C-PCM": 77.7}, "energy_without_thermal_terms_by_ωB97M-V_kJ_per_mol": -10.2, "centre": "Si3", "centre's_charge": 1.89, "centre's_neighbours": [{"atoms": "Si3–O8", "group": "O(Si), which leaves", "length_ang": 1.684, "bond_order": 0.62, "charge": -1.02, "hydrogen_bonds_accepted": 0}, {"atoms": "Si3–O2", "group": "O(Si)", "length_ang": 1.638, "bond_order": 0.72, "charge": -1.01, "hydrogen_bonds_accepted": 0, "angle_from_the_leaving_atom": 98}, {"atoms": "Si3–O4", "group": "O(Si)", "length_ang": 1.66, "bond_order": 0.67, "charge": -0.99, "hydrogen_bonds_accepted": 1, "angle_from_the_leaving_atom": 97}, {"atoms": "Si3–O6", "group": "O(Si)", "length_ang": 1.643, "bond_order": 0.7, "charge": -1.01, "hydrogen_bonds_accepted": 0, "angle_from_the_leaving_atom": 97}, {"atoms": "Si3–F10", "group": "F", "length_ang": 2.078, "bond_order": 0.25, "charge": -0.59, "hydrogen_bonds_accepted": 1, "angle_from_the_leaving_atom": 179}], "other_changing_bonds": [{"atoms": "F10–H26", "length_ang": 1.348, "bond_order": 0.24}, {"atoms": "O12–H26", "length_ang": 1.062, "bond_order": 0.58}]}, {"point": "intermediate 1", "what": "an adduct", "molecules": "Si₅H₁₂O₄F⁻ + H₃O⁺ + 2 H₂O", "free_energy_at_25_C_kJ_per_mol": {"ωB97M-V": 62.9, "PBE0-D3(BJ)": 67.0, "r²SCAN-D4": 56.9, "LC-ωPBE-D3(BJ)": 66.8, "ωB97M-V in C-PCM": 75.3}, "energy_without_thermal_terms_by_ωB97M-V_kJ_per_mol": -23.4, "centre": "Si3", "centre's_charge": 1.89, "centre's_neighbours": [{"atoms": "Si3–O8", "group": "O(Si), which leaves", "length_ang": 1.762, "bond_order": 0.53, "charge": -0.97, "hydrogen_bonds_accepted": 1}, {"atoms": "Si3–O2", "group": "O(Si)", "length_ang": 1.678, "bond_order": 0.66, "charge": -1.0, "hydrogen_bonds_accepted": 1, "angle_from_the_leaving_atom": 92}, {"atoms": "Si3–O4", "group": "O(Si)", "length_ang": 1.677, "bond_order": 0.67, "charge": -0.99, "hydrogen_bonds_accepted": 1, "angle_from_the_leaving_atom": 93}, {"atoms": "Si3–O6", "group": "O(Si)", "length_ang": 1.665, "bond_order": 0.67, "charge": -1.0, "hydrogen_bonds_accepted": 0, "angle_from_the_leaving_atom": 89}, {"atoms": "Si3–F10", "group": "F", "length_ang": 1.769, "bond_order": 0.44, "charge": -0.61, "hydrogen_bonds_accepted": 0, "angle_from_the_leaving_atom": 178}]}, {"point": "saddle 2", "what": "Between the two ends of its descents, H29 moves from O12 to O8.", "unstable_mode_per_cm": "469i", "that_mode_mostly_changes": ["O8–H29", "O12–H29"], "free_energy_at_25_C_kJ_per_mol": {"ωB97M-V": 52.3, "PBE0-D3(BJ)": 55.4, "r²SCAN-D4": 45.9, "LC-ωPBE-D3(BJ)": 52.7, "ωB97M-V in C-PCM": 60.8}, "energy_without_thermal_terms_by_ωB97M-V_kJ_per_mol": -18.9, "note": "By ωB97M-V, with the thermal terms, it lies under a neighbouring minimum, and so is no barrier from that side.", "centre": "Si3", "centre's_charge": 1.9, "centre's_neighbours": [{"atoms": "Si3–O8", "group": "O(Si), which leaves", "length_ang": 1.851, "bond_order": 0.43, "charge": -0.92, "hydrogen_bonds_accepted": 1}, {"atoms": "Si3–O2", "group": "O(Si)", "length_ang": 1.653, "bond_order": 0.7, "charge": -1.01, "hydrogen_bonds_accepted": 0, "angle_from_the_leaving_atom": 88}, {"atoms": "Si3–O4", "group": "O(Si)", "length_ang": 1.668, "bond_order": 0.66, "charge": -1.0, "hydrogen_bonds_accepted": 1, "angle_from_the_leaving_atom": 90}, {"atoms": "Si3–O6", "group": "O(Si)", "length_ang": 1.657, "bond_order": 0.68, "charge": -1.0, "hydrogen_bonds_accepted": 0, "angle_from_the_leaving_atom": 87}, {"atoms": "Si3–F10", "group": "F", "length_ang": 1.715, "bond_order": 0.5, "charge": -0.62, "hydrogen_bonds_accepted": 0, "angle_from_the_leaving_atom": 179}], "other_changing_bonds": [{"atoms": "O8–H29", "length_ang": 1.246, "bond_order": 0.37}, {"atoms": "O12–H29", "length_ang": 1.173, "bond_order": 0.45}]}, {"point": "intermediate 2", "what": "an adduct", "molecules": "Si₅H₁₃O₄F + 3 H₂O", "free_energy_at_25_C_kJ_per_mol": {"ωB97M-V": 50.2, "PBE0-D3(BJ)": 57.4, "r²SCAN-D4": 50.8, "LC-ωPBE-D3(BJ)": 53.4, "ωB97M-V in C-PCM": 54.9}, "energy_without_thermal_terms_by_ωB97M-V_kJ_per_mol": -25.5, "centre": "Si3", "centre's_charge": 1.91, "centre's_neighbours": [{"atoms": "Si3–O8", "group": "OH(Si), which leaves", "length_ang": 1.954, "bond_order": 0.35, "charge": -0.85, "hydrogen_bonds_accepted": 0}, {"atoms": "Si3–O2", "group": "O(Si)", "length_ang": 1.64, "bond_order": 0.71, "charge": -1.01, "hydrogen_bonds_accepted": 0, "angle_from_the_leaving_atom": 86}, {"atoms": "Si3–O4", "group": "O(Si)", "length_ang": 1.654, "bond_order": 0.68, "charge": -1.0, "hydrogen_bonds_accepted": 1, "angle_from_the_leaving_atom": 88}, {"atoms": "Si3–O6", "group": "O(Si)", "length_ang": 1.646, "bond_order": 0.69, "charge": -1.0, "hydrogen_bonds_accepted": 0, "angle_from_the_leaving_atom": 84}, {"atoms": "Si3–F10", "group": "F", "length_ang": 1.69, "bond_order": 0.52, "charge": -0.61, "hydrogen_bonds_accepted": 0, "angle_from_the_leaving_atom": 178}]}, {"point": "saddle 3", "what": "Between the two ends of its descents, Si3–O8 breaks.", "unstable_mode_per_cm": "105i", "that_mode_mostly_changes": ["Si3–O8"], "free_energy_at_25_C_kJ_per_mol": {"ωB97M-V": 50.2, "PBE0-D3(BJ)": 59.5, "r²SCAN-D4": 53.5, "LC-ωPBE-D3(BJ)": 56.2, "ωB97M-V in C-PCM": 52.4}, "energy_without_thermal_terms_by_ωB97M-V_kJ_per_mol": -22.3, "note": "By ωB97M-V, with the thermal terms, it lies under a neighbouring minimum, and so is no barrier from that side.", "centre": "Si3", "centre's_charge": 1.94, "centre's_neighbours": [{"atoms": "Si3–O8", "group": "OH(Si), which leaves", "length_ang": 2.247, "bond_order": 0.2, "charge": -0.86, "hydrogen_bonds_accepted": 0}, {"atoms": "Si3–O2", "group": "O(Si)", "length_ang": 1.621, "bond_order": 0.74, "charge": -1.01, "hydrogen_bonds_accepted": 0, "angle_from_the_leaving_atom": 82}, {"atoms": "Si3–O4", "group": "O(Si)", "length_ang": 1.634, "bond_order": 0.71, "charge": -1.0, "hydrogen_bonds_accepted": 1, "angle_from_the_leaving_atom": 83}, {"atoms": "Si3–O6", "group": "O(Si)", "length_ang": 1.625, "bond_order": 0.72, "charge": -1.0, "hydrogen_bonds_accepted": 0, "angle_from_the_leaving_atom": 80}, {"atoms": "Si3–F10", "group": "F", "length_ang": 1.655, "bond_order": 0.56, "charge": -0.6, "hydrogen_bonds_accepted": 0, "angle_from_the_leaving_atom": 179}]}, {"point": "the products' complex", "molecules": "Si₄H₉O₃F + SiH₄O + 3 H₂O", "free_energy_at_25_C_kJ_per_mol": {"ωB97M-V": 30.0, "PBE0-D3(BJ)": 33.9, "r²SCAN-D4": 31.0, "LC-ωPBE-D3(BJ)": 33.4, "ωB97M-V in C-PCM": 36.8}, "energy_without_thermal_terms_by_ωB97M-V_kJ_per_mol": -38.7, "centre": "Si3", "centre's_charge": 2.01, "centre's_neighbours": [{"atoms": "Si3–O8", "group": "OH(Si), which leaves", "length_ang": 3.349, "bond_order": 0, "charge": -0.89, "hydrogen_bonds_accepted": 1}, {"atoms": "Si3–O2", "group": "O(Si)", "length_ang": 1.603, "bond_order": 0.75, "charge": -1.01, "hydrogen_bonds_accepted": 0}, {"atoms": "Si3–O4", "group": "O(Si)", "length_ang": 1.601, "bond_order": 0.76, "charge": -1.01, "hydrogen_bonds_accepted": 0}, {"atoms": "Si3–O6", "group": "O(Si)", "length_ang": 1.607, "bond_order": 0.75, "charge": -1.01, "hydrogen_bonds_accepted": 0}, {"atoms": "Si3–F10", "group": "F", "length_ang": 1.611, "bond_order": 0.62, "charge": -0.58, "hydrogen_bonds_accepted": 0}]}], "barrier": {"at_25_C_kJ_per_mol": {"ωB97M-V": 65.1, "PBE0-D3(BJ)": 71.8, "r²SCAN-D4": 60.2, "LC-ωPBE-D3(BJ)": 68.8, "ωB97M-V in C-PCM": 77.7}, "range_over_the_methods_kJ_per_mol": 17.5, "that_range_as_percent_of_ωB97M-V's_barrier": 27, "by_ωB97M-V_it_runs": "from the separate reactants to saddle 1", "its_parts_by_ωB97M-V_kJ_per_mol": {"energy_in_a_vacuum": 17.8, "the_continuum": -28.0, "zero_point_energy": 10.3, "thermal_enthalpy": -4.7, "minus_T_times_entropy": 69.7}, "the_same_rise_by_the_structures'_B3LYP-D4_kJ_per_mol": 78.8}, "rates": [{"celsius": 25, "barrier_by_ωB97M-V_kJ_per_mol": 65.1, "log10_of_the_rate_per_second_with_1_mol_per_L_of_etchant": {"ωB97M-V": 1.4, "PBE0-D3(BJ)": 0.2, "r²SCAN-D4": 2.3, "LC-ωPBE-D3(BJ)": 0.7, "ωB97M-V in C-PCM": -0.8}, "log10_of_the_dilute_rate_constant_from_the_separate_reactants_by_ωB97M-V_L_per_mol_s": 1.4}, {"celsius": 80, "barrier_by_ωB97M-V_kJ_per_mol": 77.4, "log10_of_the_rate_per_second_with_1_mol_per_L_of_etchant": {"ωB97M-V": 1.4, "PBE0-D3(BJ)": 0.4, "r²SCAN-D4": 2.1, "LC-ωPBE-D3(BJ)": 0.9, "ωB97M-V in C-PCM": -0.5}}], "net_reaction": {"about": "That bond's reaction with the neutral reagent, between separate molecules in the continuum with no explicit water, each at 1 mol/L but for water, which is pure. Against eight measured equilibria, ωB97M-V's net reactions are 28 kJ/mol (109%) too favourable for the four in which HF replaces a borate's OH, and 6 (47%) off on average for the rest. Against the NBS tables (Wagman et al., J. Phys. Chem. Ref. Data 11, Suppl. 2, 1982), ωB97M-V in SMD hydrates a lone HF 14 kJ/mol (43%) too weakly, and a water 4 kJ/mol (16%) too strongly, which by itself makes the side with HF too high.", "smiles": "F + [SiH3]O[Si](O[SiH3])(O[SiH3])O[SiH3] >> F[Si](O[SiH3])(O[SiH3])O[SiH3] + O[SiH3]", "free_energy_at_25_C_kJ_per_mol": {"ωB97M-V": -24.6, "PBE0-D3(BJ)": -21.9, "r²SCAN-D4": -27.3, "LC-ωPBE-D3(BJ)": -19.9, "CCSD(T)": -23.9, "ωB97M-V in C-PCM": -21.8}, "energy_without_thermal_terms_by_ωB97M-V_kJ_per_mol": -20.7}, "starts_in_the_search": 9534, "series": ["Si–OSiH₃, with OH or OSiH₃ on the centre, in which what changes is the number of OSiH₃ groups on the centre", "Si–OSiH₃, with F or OSiH₃ on the centre, in which what changes is the number of OSiH₃ groups on the centre", "Si–OSiH₃, with OSiH₃ or CH₃ on the centre, in which what changes is the number of CH₃ groups on the centre", "Si–OSiH₃, with OSiH₃ or H on the centre, in which what changes is the number of H groups on the centre", "Si(OSiH₃)₃–OSiH₃ with each etchant"], "structures_ang": {"the separate cluster": ["Si -1.192 -1.717 2.276", "O -0.596 -0.362 1.550", "Si -0.119 0.371 0.189", "O 1.457 0.733 0.298", "Si 2.892 0.341 1.013", "O -0.957 1.737 -0.004", "Si -1.911 2.668 -0.976", "O -0.377 -0.610 -1.075", "Si 0.247 -1.410 -2.373", "H -0.313 -2.060 3.416", "H -2.563 -1.438 2.763", "H -1.220 -2.835 1.303", "H 3.979 0.722 0.084", "H 2.938 -1.116 1.281", "H 3.029 1.087 2.286", "H -2.137 1.975 -2.267", "H -3.203 2.896 -0.291", "H -1.230 3.962 -1.209", "H -0.202 -0.740 -3.615", "H 1.728 -1.398 -2.302", "H -0.251 -2.804 -2.345"], "the reactants' complex": ["Si 1.670 -2.337 -0.776", "O 0.426 -1.248 -0.601", "Si 0.102 0.324 -0.842", "O 0.624 0.796 -2.295", "Si 0.390 0.994 -3.916", "O -1.485 0.514 -0.674", "Si -2.768 1.508 -0.364", "O 0.896 1.216 0.274", "Si 2.022 2.447 0.252", "F -2.338 -0.048 2.508", "O 0.022 0.320 2.832", "O 0.686 -2.292 2.749", "O -1.614 -2.426 1.191", "H 2.816 -1.916 0.061", "H 1.160 -3.654 -0.343", "H 2.076 -2.382 -2.199", "H -1.028 1.341 -4.172", "H 0.736 -0.264 -4.616", "H 1.275 2.089 -4.369", "H -3.928 0.668 0.000", "H -3.074 2.273 -1.596", "H -2.428 2.448 0.726", "H 3.263 1.968 -0.398", "H 1.473 3.603 -0.491", "H 2.277 2.806 1.663", "H -2.027 -1.637 1.594", "H 0.387 0.701 2.007", "H -1.338 0.146 2.650", "H 0.620 -2.765 3.592", "H 0.375 -0.612 2.868", "H -1.123 -2.072 0.427", "H -0.143 -2.509 2.259"], "saddle 1": ["Si -3.469 -0.488 1.437", "O -2.459 -0.647 0.142", "Si -0.923 -0.242 -0.258", "O 0.293 -1.292 0.159", "Si 0.710 -2.079 1.560", "O -0.539 1.346 -0.434", "Si -0.239 2.291 -1.753", "O -0.986 -0.632 -1.895", "Si -0.583 -1.901 -2.843", "F -0.810 0.248 1.758", "O 2.596 1.996 0.491", "O 0.863 1.898 2.299", "O 2.678 -0.262 -0.974", "H -4.796 -0.965 0.972", "H -3.047 -1.328 2.580", "H -3.602 0.926 1.861", "H -0.487 -2.578 2.270", "H 1.524 -1.217 2.446", "H 1.539 -3.232 1.134", "H 0.101 3.639 -1.243", "H -1.440 2.390 -2.617", "H 0.897 1.769 -2.549", "H 0.889 -1.998 -3.016", "H -1.073 -3.183 -2.271", "H -1.205 -1.700 -4.174", "H 0.123 1.173 2.061", "H 3.485 2.143 0.851", "H 2.655 1.163 -0.054", "H 1.605 1.910 1.549", "H 1.288 1.629 3.133", "H 2.556 -0.061 -1.915", "H 1.855 -0.720 -0.708"], "intermediate 1": ["Si 2.333 -2.063 -0.427", "O 1.264 -0.801 -0.597", "Si 0.285 -0.088 0.564", "O -1.357 -0.427 0.499", "Si -2.182 -1.655 1.264", "O 0.937 0.820 1.798", "Si 1.488 0.542 3.325", "O 0.101 1.384 -0.388", "Si 0.510 2.908 0.125", "F 0.500 -1.526 1.572", "O -0.974 1.256 -2.667", "O -3.110 0.726 -1.371", "O 0.283 -0.905 -3.232", "H 1.639 -3.363 -0.288", "H 3.124 -2.080 -1.681", "H 3.244 -1.840 0.718", "H -1.758 -2.991 0.788", "H -2.062 -1.563 2.736", "H -3.602 -1.451 0.888", "H 1.896 1.859 3.871", "H 2.662 -0.363 3.321", "H 0.425 -0.029 4.187", "H 1.961 3.056 0.384", "H -0.267 3.341 1.310", "H 0.152 3.798 -1.010", "H 0.713 -0.879 -2.347", "H -0.555 0.410 -3.055", "H -0.480 1.356 -1.755", "H -2.556 0.343 -0.650", "H -3.698 0.009 -1.656", "H -1.918 1.026 -2.351", "H 1.004 -0.811 -3.874"], "saddle 2": ["Si 1.426 2.683 -0.251", "O 0.825 1.238 0.261", "Si -0.647 0.487 0.236", "O -0.987 -0.514 -1.054", "Si -1.245 -2.142 -1.213", "O -1.718 0.594 1.497", "Si -3.003 1.541 1.905", "O 0.119 -0.933 1.142", "Si -0.361 -1.490 2.642", "F -1.378 1.814 -0.569", "O 2.724 -0.531 -2.004", "O 2.312 -1.542 0.326", "O 0.486 0.354 -3.275", "H 2.875 2.681 0.059", "H 0.779 3.810 0.464", "H 1.247 2.864 -1.712", "H -1.913 -2.335 -2.521", "H -2.121 -2.640 -0.128", "H 0.034 -2.890 -1.208", "H -2.596 2.960 2.039", "H -3.496 1.048 3.212", "H -4.087 1.429 0.899", "H 0.577 -2.600 2.945", "H -1.739 -2.023 2.614", "H -0.221 -0.455 3.690", "H 0.503 1.319 -3.361", "H 3.152 -1.161 -2.603", "H 2.986 -1.147 0.905", "H 1.254 -1.241 0.731", "H 2.460 -1.145 -0.608", "H -0.169 0.174 -2.567", "H 1.920 -0.206 -2.489"], "intermediate 2": ["Si 1.500 2.684 -0.244", "O 0.812 1.267 0.245", "Si -0.666 0.561 0.146", "O -0.906 -0.536 -1.068", "Si -1.311 -2.141 -1.160", "O -1.756 0.653 1.376", "Si -3.085 1.552 1.766", "O 0.088 -0.887 1.218", "Si -0.402 -1.290 2.782", "F -1.358 1.831 -0.728", "O 2.958 -0.295 -1.820", "O 2.323 -1.687 0.377", "O 0.691 0.273 -3.264", "H 1.412 2.845 -1.715", "H 2.922 2.641 0.165", "H 0.834 3.834 0.415", "H -1.940 -2.346 -2.484", "H -2.269 -2.486 -0.085", "H -0.104 -2.992 -1.051", "H -2.728 2.985 1.885", "H -3.568 1.048 3.072", "H -4.144 1.384 0.743", "H 0.547 -2.348 3.200", "H -1.775 -1.827 2.762", "H -0.284 -0.131 3.689", "H 0.616 1.231 -3.395", "H 3.578 -0.748 -2.411", "H 2.258 -2.622 0.125", "H 1.016 -1.229 0.882", "H 2.558 -1.200 -0.463", "H 0.015 0.061 -2.588", "H 2.168 -0.087 -2.378"], "saddle 3": ["Si 1.626 2.596 -0.159", "O 0.719 1.262 0.187", "Si -0.781 0.680 -0.016", "O -0.975 -0.503 -1.127", "Si -1.314 -2.132 -1.113", "O -1.814 0.714 1.238", "Si -3.152 1.514 1.782", "O 0.045 -1.010 1.213", "Si -0.413 -1.287 2.791", "F -1.414 1.922 -0.908", "O 2.918 -0.244 -1.895", "O 2.442 -1.577 0.408", "O 0.642 0.258 -3.358", "H 1.655 2.841 -1.619", "H 2.995 2.343 0.341", "H 1.053 3.779 0.527", "H -1.965 -2.414 -2.413", "H -2.243 -2.460 -0.010", "H -0.072 -2.926 -1.009", "H -2.857 2.958 1.927", "H -3.498 0.932 3.097", "H -4.274 1.325 0.832", "H 0.478 -2.348 3.326", "H -1.814 -1.755 2.819", "H -0.263 -0.069 3.620", "H 0.534 1.206 -3.529", "H 3.542 -0.696 -2.483", "H 2.528 -2.523 0.218", "H 0.987 -1.251 0.923", "H 2.607 -1.118 -0.459", "H -0.047 0.043 -2.699", "H 2.122 -0.062 -2.452"], "the products' complex": ["Si 1.396 -2.493 -0.949", "O 0.584 -1.777 0.292", "Si 0.268 -1.309 1.793", "O -1.268 -0.902 1.992", "Si -2.887 -0.958 1.688", "O 1.257 -0.147 2.299", "Si 2.427 0.959 1.927", "O -0.307 1.390 -0.104", "Si -1.005 2.621 0.751", "F 0.537 -2.572 2.756", "O -0.058 -0.050 -3.632", "O -1.749 -0.323 -1.511", "O 1.642 1.394 -2.023", "H 2.078 -3.710 -0.449", "H 0.418 -2.855 -1.997", "H 2.395 -1.544 -1.487", "H -3.197 -2.098 0.795", "H -3.585 -1.127 2.983", "H -3.302 0.315 1.061", "H 3.484 0.857 2.959", "H 1.841 2.317 1.951", "H 2.991 0.665 0.591", "H -0.118 3.803 0.642", "H -1.159 2.262 2.182", "H -2.341 2.943 0.190", "H 2.378 0.855 -1.695", "H 0.363 -0.868 -3.937", "H 0.642 0.431 -3.123", "H -1.215 -0.292 -2.345", "H -2.621 0.027 -1.750", "H -0.900 0.739 -0.584", "H 1.012 1.446 -1.264"]}, "run_times": ["search by a learned potential (OrbMol-v2) plus a model of solvation (32 atoms): 1,076 s on 32 vCPUs (AMD EPYC).", "convergence of saddles, with the descents to their ends, by B3LYP-D4 in C-PCM water, in PySCF, 3 runs (32 atoms): 694 to 1,037 s each on 16 vCPUs (AMD EPYC, Intel Xeon).", "relaxation of the lowest candidates by B3LYP-D4 in C-PCM water, in PySCF, 5 runs (32 atoms): 83 to 804 s each on 16 vCPUs (AMD EPYC, Intel Xeon).", "vibrations by B3LYP-D4 in C-PCM water, in PySCF, 7 runs (32 atoms): 907 to 1,124 s each on 32 vCPUs (AMD EPYC, Intel Xeon).", "search by a learned potential (OrbMol-v2) plus a model of solvation, 3 runs (11 to 21 atoms): 192 to 238 s each on 16 vCPUs (AMD EPYC).", "relaxation of the lowest candidates by B3LYP-D4 in C-PCM water, in PySCF, 2 runs (17 to 21 atoms): 213 to 409 s each on 8 vCPUs (AMD EPYC).", "vibrations by B3LYP-D4 in C-PCM water, in PySCF, 2 runs (17 to 21 atoms): 227 to 614 s each on 16 vCPUs (AMD EPYC).", "relaxation of the lowest candidates by B3LYP-D4 in C-PCM water, in PySCF, 3 runs (2 to 11 atoms): 12 to 117 s each on 4 vCPUs (AMD EPYC).", "vibrations by B3LYP-D4 in C-PCM water, in PySCF, 3 runs (2 to 11 atoms): 7 to 113 s each on 4 vCPUs (AMD EPYC).", "search by a learned potential (OrbMol-v2) plus a model of solvation, 2 runs (2 to 6 atoms): 11 to 18 s each on 4 vCPUs (AMD EPYC).", "def2-TZVPD single points in PySCF, in four functionals in SMD water, and in ωB97M-V also in C-PCM and a vacuum, 7 runs (32 atoms): 697 to 883 s each on 8 vCPUs (AMD EPYC).", "def2-TZVPD single points in PySCF, in four functionals in SMD water, and in ωB97M-V also in C-PCM and a vacuum, 5 runs (2 to 21 atoms): 11 to 406 s each on 4 vCPUs (AMD EPYC)."]}